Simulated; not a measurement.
{"formula": "PtP2S6", "space_group": "C2", "property": "point defect", "of": {"defect": "P vacancy"}, "method": {"name": "HSE06 supercell at one k-point, with the atoms held where r²SCAN+rVV10 left them after a search in PBEsol, and corrected for its size", "program": "VASP 6.6.1, with our DFT code for the band gap and the permittivities, and pydefect 0.10.1 for the correction"}, "notes": ["Charges from +1 to −5 were calculated, in a supercell of 54 atoms whose images lie 10.0 Å apart. There, at one mean-value k-point, away from Γ, VASP relaxed 63 defect structures with PBEsol, and then, with r²SCAN+rVV10, the best at each charge that the defect held. A relaxation stops, often at its first step in the second functional, once it is predicted to gain under 4 meV more in the first or 8 meV in the second, and that gain is counted. One that runs out of steps may have up to 50 meV left. The size correction (after Kumagai and Oba) uses a static permittivity of 5.3 to 11.5 by axis.", "The remaining notes are on the crystal's structure and ground state.", "The gap in r²SCAN+rVV10 is typically 20 to 30% too narrow, by our tests."], "caution": "Some of these results are doubtful; see the notes after them.", "structure": {"cell": {"a": 5.784, "b": 10.016, "c": 6.705, "beta": 106.22}, "sites": [["Pt", "2a", 0, 0, 0], ["P", "4c", 0.0548, 0.6667, 0.1679], ["S", "4c", 0.2378, 0.8411, 0.2447], ["S", "4c", 0.2372, 0.1596, 0.2427], ["S", "4c", 0.2398, -0.0002, 0.7568]], "relaxed_in": "r²SCAN+rVV10", "starting_structure": "a calculated one from the Alexandria database"}, "values": {"host_band_gap_eV": 1.91, "stable_charges": null, "transition_levels": [{"charges": "0/-1", "above_valence_band_eV": null, "below_conduction_band_eV": null}, {"charges": "-1/-3", "above_valence_band_eV": null, "below_conduction_band_eV": null}]}, "ground_state": {"method": "r²SCAN+rVV10", "program": "our DFT code", "energy_above_hull_meV_per_atom": 8, "magnetic_order": "none"}, "notes_on_the_results": {"notes": ["VASP then ran HSE06 on six of the defect's structures and on the perfect cell, with the atoms held. Those are the states that were stable in r²SCAN or might become so, and the hybrid hasn't tested any other charge. The valence-band top is the perfect cell's highest level, moved by r²SCAN's step from its k-point to the true top, and the gap of 1.9 eV is HSE06's by our DFT code. These values leave out spin–orbit coupling, which narrows the ground state's gap by 0.06 eV.", "The study in r²SCAN has these doubts. The closed shell at a charge of −1 came out unstable beside a stable open one, from whose structure it wasn't started. So a lower form or spin of it may have been missed, and its energy and levels aren't settled. The charge −2 misses being stable by 0.22 eV. But its electron is taken to move with the conduction-band bottom from r²SCAN to HSE06, which adds 0.24 eV, while those at −3 aren't, in much the same structure. So it may be stable, and its energy and levels aren't settled. That charge may be the lowest in mid-gap, so the energy there isn't settled. Whether a charge more negative than −1 is stable isn't known, since that turns on an energy that this method can't give. The hybrid ran only on its structures, so a level beside a charge of −1 isn't settled here either.", "As the Fermi level rises through the gap, the defect's charge seems to go from 0 to −1, then −3. (0/−1) isn't settled, and came out 1.35 eV above the valence-band top and 0.56 eV below the conduction-band bottom. (−1/−3) isn't settled, and came out 1.39 eV above the valence-band top and 0.52 eV below the conduction-band bottom. It takes more than one electron at once, but there the charge −2 lies 0.05 eV higher, so near that a negative U isn't shown. No positive state was found to be stable in the gap (though the crossing (+1/0) lies only 0.15 eV inside the valence band).", "Counting from the valence-band top, the study from r²SCAN+rVV10's energies, in the same gap, has (0/−3) at 1.45 eV. Not all of that study's levels are settled.", "At a charge of −3, one S atom nearby moves 1.9 Å, into the empty site, and then has 2 S at 2.05 Å and 1 P at 2.24 Å. At a charge of −1, one S atom nearby moves 1.9 Å, into the empty site, and then has 2 S at 2.03 to 2.07 Å and 1 P at 2.24 Å. At a charge of 0, with one unpaired electron and 77% of the atoms' spin on one Pt and one S, one S atom nearby moves 1.9 Å, into the empty site, and then has 2 S at 2.03 to 2.06 Å and 1 P at 2.24 Å.", "At a charge of −3 at least one starting structure didn't settle, or rearranged the whole cell, and is left out. At the higher charges, the vacancy's holes can bond the anions around it in many ways. So further starting structures brought those anions together, or moved one towards the empty site. The most promising new structures, if any, were also relaxed in r²SCAN+rVV10, and count where it finds them clearly lower. A still lower one isn't ruled out. This method has missed carriers that trap themselves on low-spin Co in its oxides, so it may miss one on Pt here, and a level near a band edge may in truth be deeper.", "At a charge of −3, −1 and 0 it has in effect become S on P's site beside a vacancy of S. No barrier to that change was calculated, so a plain vacancy may persist, with other levels. Only the nearest neighbours are listed, so longer bonds may be left out."], "on_the_method": {"known_error": "This sort of defect wasn't checked systematically, but donors' levels deeper than 0.1 eV were 0.3 eV from measured ones on average, and anion vacancies' 0.5 eV."}}, "run_times": {"this_property": ["Our DFT code, r²SCAN single point, 2 runs (9 atoms): 7 s (48 k-points) and 19 s (192 k-points) on 4 vCPUs (AMD EPYC).", "Our DFT code, r²SCAN single point with band energies, 3 runs (9 atoms, 48 k-points): from 9 s (bands at 10 k-points) to 23 s (bands at 120 k-points) on 4 vCPUs (AMD EPYC), summing to 44 s.", "Our DFT code, HSE06 single point with band energies (9 atoms, 100 k-points, bands at 8 k-points): 1.9 min on 16 vCPUs (Intel Xeon).", "Our DFT code, r²SCAN single point with band energies (9 atoms, 100 k-points, bands at 4 k-points): 11 s on 4 vCPUs (Intel Xeon).", "Our DFT code, r²SCAN DFPT Γ-point phonons, permittivity and Born charges with their ground state (9 atoms, 108 k-points, further k-points of its own for the field's response): 54 s on 16 vCPUs (Intel Xeon).", "pydefect, finite-size charge corrections, 77 runs: 1 to 4 s each on 4 vCPUs, summing to 3.0 min.", "Its runs, timed or not, include those on the perfect crystal, and the semilocal search for the defect's structures."]}}